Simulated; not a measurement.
{"material": "amorphous SiO₂/largely crystalline HfO₂ with an oxide layer of 50% In and 50% Li, at 3.6×10¹⁴ cations/cm²", "family": "thinner and thicker dipole layers between amorphous silica and largely crystalline hafnia", "design": {"dopant": "Li", "codopant": "In", "share": 50, "cations": 4}, "added_cations_1e14_per_cm2": {"In": 1.81, "Li": 1.81}, "method": "Learned potentials made this structure. NEP89 quenched the two films, and PET-MAD relaxed them, and then, with every mass set to 25 u, melted the middle of the stack at 5000 K, held it at 3200 K for 4.5 ps, cooled it to 1400 K in 9 ps and then to 100 K, and relaxed it. r²SCAN at 500 eV (PAW, Γ point, dipole correction) then relaxed it for up to 12 steps, towards 0.12 eV/Å. Atoms tagged 0 stayed where the potentials put them, and those tagged 2 moved as one body. The undoped stacks' and crystalline oxides' values were calculated beforehand in the DFT code, with the same PAW files. A threshold shift is the vacuum step of a blank, which is the same stack with a layer of HfO₂, less this stack's. The blank's layer has as many cations as this one. What HSE06 adds to the blank is taken from a blank with eight. No cell was tested for whether bonds still join the silica to the hafnia.", "check_against_measurements": "At this dose the method failed its check. With La, Al and Y, mean shifts from the blank were 0.165 V off, where predicting no shift gives 0.166, though the three came out in the measured order. From the stack with no layer, which wasn't the check's zero, they were 0.05 V off. The measured values were interpolated or scaled from other doses, and the other elements and quantities are unchecked at this one. No measured shift was compared for In. No measured shift was compared for Li.", "limits": "There is no silicon channel, gate metal or fixed charge, and the layer was put at the interface by hand. The potentials have no explicit long-range electrostatics. PET-MAD's energies favour large dipoles more than r²SCAN's do, so it probably exaggerates differences between layers. The slab's free faces can set its gap. The melt's height is fixed by an assumed volume for each oxide, which the added thickness mostly repeats.", "note": "This is one small glass. Its step scatters from glass to glass by 0.6 to 1.2 V, depending on the layer, so only the mean of many is a prediction. A state's shares are as the DFT code divides it among the atoms, and another division would give other shares.", "zero_of_the_shifts": "The blank only adds HfO₂ to HfO₂, which should shift nothing, yet its vacuum step lies 0.21 ± 0.05 V from that of the stack with no layer, for an unknown cause. So the zero of these shifts is unsure by about that much, and those from the blank were mostly more negative than the measured ones.", "threshold_shift_of_all_cells_V": {"mean": -0.477, "standard_error": 0.083, "cells": 128, "mean_from_the_stack_with_no_layer": -0.264}, "r2SCAN": {"vacuum_step_hafnia_less_silica_eV": -1.481, "slab_gap_eV": 3.339, "highest_filled_state_shares": {"Si": 0.0, "O": 0.95, "Hf": 0.04, "Li": 0.0, "In": 0.0}, "lowest_empty_state_shares": {"Si": 0.02, "O": 0.48, "Hf": 0.06, "Li": 0.01, "In": 0.43}, "threshold_shift_V": 0.879, "largest_force_left_eV_per_angstrom": 0.095, "dopants": {"In": {"effective_coordination_number": 3.95, "oxygen_bond_angstrom": 2.113, "share_of_its_oxygens_on_Si": 0.14, "share_of_its_oxygens_on_Hf": 0.86}, "Li": {"effective_coordination_number": 2.41, "oxygen_bond_angstrom": 1.853, "share_of_its_oxygens_on_Si": 0.75, "share_of_its_oxygens_on_Hf": 0.5}}, "Si_O_Si_bridges": 44, "oxygens_on_one_Si": 8, "O_O_bonds": 0}, "structure_from_the_learned_potentials": {"cell_angstrom": [10.5, 10.5, 27.0], "elements": "Si Si O O O O O Si O O Si O O O Si O O O Si O O Si Si O O O O Si O O O O Si O Si O Si O Si O O O O O Si O Si Si Si O O Si Si O O O O O O Si O O O O O Si O Si Si O Si O O O O Hf O Hf Hf Hf O O O O O O Hf Hf Hf O O O Hf Hf Hf O O O O O Hf O O O O Hf Hf O O Hf O Hf O O O Hf Hf O O O Hf Hf O O Hf O Hf Hf O Hf O Hf O O O O O O O O O O O O O Li In Li In O O O", "tags": "00011101010000001100100100011011000111101101111110000000010110110001011022212212211211211212211211212222111122221212121212111122212211111111222211111111", "positions_angstrom": [[7.484, 8.54, 5.972], [7.099, 0.85, 5.96], [1.597, 6.34, 5.629], [5.954, 9.05, 11.324], [4.845, 6.559, 11.069], [8.428, 10.059, 11.267], [4.735, 9.194, 8.638], [1.414, 7.821, 10.751], [6.748, 2.186, 5.094], [0.423, 0.406, 10.59], [2.865, 2.581, 6.097], [6.34, 3.605, 7.204], [8.898, 7.745, 6.018], [1.711, 3.65, 5.66], [1.023, 4.974, 6.271], [5.766, 0.5, 6.86], [10.398, 2.82, 11.112], [6.355, 1.23, 11.673], [5.43, 6.338, 5.735], [4.28, 2.982, 5.457], [7.777, 3.193, 10.735], [6.027, 9.98, 8.11], [9.657, 0.68, 7.79], [5.431, 3.924, 11.652], [5.428, 6.012, 7.35], [2.886, 7.628, 7.586], [1.308, 4.886, 7.873], [4.989, 5.054, 10.53], [1.401, 6.345, 10.093], [9.919, 5.189, 6.079], [6.728, 0.166, 9.38], [9.071, 2.347, 14.871], [6.574, 5.019, 7.987], [10.076, 2.051, 8.585], [5.82, 3.424, 5.664], [2.161, 2.274, 9.945], [6.844, 10.339, 10.962], [4.619, 7.921, 13.291], [9.228, 3.938, 11.048], [6.456, 7.503, 5.306], [5.009, 2.31, 9.714], [9.716, 4.94, 9.805], [7.07, 8.876, 7.52], [4.091, 2.371, 18.06], [6.185, 2.663, 10.909], [6.307, 5.006, 9.551], [8.229, 5.969, 17.4], [5.652, 7.62, 12.067], [9.745, 9.806, 10.354], [3.097, 2.569, 7.696], [2.08, 8.963, 5.5], [1.762, 10.338, 6.331], [2.645, 7.499, 5.982], [8.332, 1.097, 6.98], [2.472, 10.2, 7.774], [7.482, 9.965, 5.16], [10.321, 6.966, 8.03], [2.472, 8.747, 9.947], [4.007, 6.961, 5.292], [0.421, 5.738, 8.984], [1.79, 7.765, 12.277], [2.395, 1.121, 5.576], [9.386, 9.948, 8.79], [3.696, 4.473, 9.701], [0.201, 0.15, 6.66], [9.241, 6.435, 6.909], [7.943, 5.784, 7.6], [0.578, 1.908, 9.976], [3.154, 8.936, 8.508], [10.368, 8.365, 10.68], [3.515, 2.894, 9.244], [5.884, 4.93, 5.008], [5.572, 4.179, 19.976], [5.574, 7.68, 19.969], [8.1, 0.686, 20.17], [5.237, 7.785, 17.71], [8.097, 7.684, 20.167], [4.315, 0.679, 21.553], [5.306, 0.709, 17.811], [9.565, 4.182, 21.565], [2.845, 7.676, 20.16], [6.66, 2.453, 18.312], [9.128, 9.882, 15.03], [0.325, 0.692, 19.972], [9.331, 2.353, 17.756], [0.875, 4.316, 16.14], [4.317, 4.177, 21.559], [10.449, 4.177, 17.901], [10.452, 7.749, 17.931], [5.605, 2.431, 21.933], [6.82, 0.709, 16.346], [0.321, 4.18, 19.982], [9.566, 7.683, 21.554], [5.13, 4.086, 17.746], [7.727, 2.606, 16.382], [3.166, 2.425, 21.988], [6.683, 9.41, 18.292], [1.381, 2.522, 18.255], [0.357, 9.434, 21.916], [6.942, 7.006, 12.754], [1.734, 9.43, 20.449], [0.323, 7.678, 19.971], [2.849, 0.683, 20.163], [3.167, 9.427, 21.974], [6.19, 3.793, 16.117], [10.428, 0.715, 18.036], [2.534, 5.93, 16.511], [4.238, 5.988, 17.824], [8.416, 5.938, 21.987], [9.569, 0.684, 21.557], [5.576, 0.69, 19.974], [1.73, 2.43, 20.462], [1.409, 5.815, 18.286], [5.605, 9.431, 21.921], [2.293, 6.022, 14.527], [6.982, 5.932, 20.458], [2.545, 9.477, 16.637], [8.097, 4.183, 20.179], [1.44, 2.225, 14.446], [3.167, 5.932, 21.985], [2.761, 7.816, 13.95], [6.984, 9.434, 20.457], [1.124, 0.642, 16.498], [8.721, 7.344, 16.676], [7.828, 9.358, 16.412], [1.189, 7.699, 16.461], [4.314, 7.677, 21.548], [1.729, 5.927, 20.461], [8.418, 9.433, 21.985], [2.545, 2.352, 16.499], [0.356, 5.934, 21.933], [6.981, 2.434, 20.464], [6.786, 5.984, 18.142], [1.946, 9.548, 14.613], [9.42, 5.938, 18.529], [3.724, 0.708, 16.278], [4.134, 9.447, 18.026], [3.65, 7.785, 16.078], [1.372, 9.435, 18.374], [3.493, 4.098, 16.343], [8.418, 2.432, 21.992], [5.605, 5.931, 21.925], [0.357, 2.429, 21.936], [2.846, 4.179, 20.176], [9.38, 4.641, 12.54], [6.05, 7.238, 14.455], [10.485, 3.727, 14.224], [8.566, 6.36, 12.65], [0.246, 0.501, 14.566], [8.657, 4.592, 16.651], [6.319, 8.082, 16.056], [9.346, 9.549, 17.844]]}, "structure_after_r2SCAN": {"cell_angstrom": [10.5, 10.5, 27.0], "elements": "Si Si O O O O O Si O O Si O O O Si O O O Si O O Si Si O O O O Si O O O O Si O Si O Si O Si O O O O O Si O Si Si Si O O Si Si O O O O O O Si O O O O O Si O Si Si O Si O O O O Hf O Hf Hf Hf O O O O O O Hf Hf Hf O O O Hf Hf Hf O O O O O Hf O O O O Hf Hf O O Hf O Hf O O O Hf Hf O O O Hf Hf O O Hf O Hf Hf O Hf O Hf O O O O O O O O O O O O O Li In Li In O O O", "tags": "00011101010000001100100100011011000111101101111110000000010110110001011022212212211211211212211211212222111122221212121212111122212211111111222211111111", "positions_angstrom": [[7.484, 8.54, 5.972], [7.099, 0.85, 5.96], [1.597, 6.34, 5.629], [5.908, 9.061, 11.383], [4.794, 6.573, 11.077], [8.389, 10.066, 11.283], [4.735, 9.194, 8.638], [1.357, 7.827, 10.708], [6.748, 2.186, 5.094], [0.373, 0.434, 10.615], [2.865, 2.581, 6.097], [6.34, 3.605, 7.204], [8.898, 7.745, 6.018], [1.711, 3.65, 5.66], [1.023, 4.974, 6.271], [5.766, 0.5, 6.86], [10.316, 2.846, 11.107], [6.316, 1.242, 11.687], [5.43, 6.338, 5.735], [4.28, 2.982, 5.457], [7.714, 3.153, 10.609], [6.027, 9.98, 8.11], [9.657, 0.68, 7.79], [5.419, 3.932, 11.629], [5.428, 6.012, 7.35], [2.886, 7.628, 7.586], [1.308, 4.886, 7.873], [4.972, 5.075, 10.524], [1.351, 6.329, 10.105], [9.919, 5.189, 6.079], [6.699, 0.157, 9.401], [8.535, 2.543, 14.796], [6.574, 5.019, 7.987], [10.076, 2.051, 8.585], [5.82, 3.424, 5.664], [2.112, 2.321, 9.952], [6.798, 10.341, 10.99], [4.427, 7.948, 13.292], [9.129, 3.94, 10.957], [6.456, 7.503, 5.306], [4.95, 2.296, 9.719], [9.67, 4.915, 9.725], [7.07, 8.876, 7.52], [3.538, 2.506, 17.998], [6.134, 2.652, 10.884], [6.293, 5.054, 9.55], [7.7, 6.139, 17.351], [5.517, 7.646, 12.122], [9.703, 9.83, 10.356], [3.097, 2.569, 7.696], [2.08, 8.963, 5.5], [1.762, 10.338, 6.331], [2.645, 7.499, 5.982], [8.332, 1.097, 6.98], [2.472, 10.2, 7.774], [7.482, 9.965, 5.16], [10.321, 6.966, 8.03], [2.442, 8.737, 9.927], [4.007, 6.961, 5.292], [0.402, 5.724, 8.97], [1.693, 7.834, 12.233], [2.395, 1.121, 5.576], [9.351, 9.967, 8.793], [3.687, 4.488, 9.686], [0.201, 0.15, 6.66], [9.241, 6.435, 6.909], [7.943, 5.784, 7.6], [0.537, 1.933, 9.99], [3.154, 8.936, 8.508], [10.318, 8.378, 10.618], [3.476, 2.913, 9.244], [5.884, 4.93, 5.008], [4.994, 4.342, 19.905], [4.997, 7.842, 19.898], [7.522, 0.848, 20.099], [4.72, 7.942, 17.649], [7.519, 7.847, 20.096], [3.738, 0.842, 21.482], [4.773, 0.859, 17.736], [8.988, 4.344, 21.494], [2.268, 7.839, 20.089], [6.097, 2.622, 18.234], [8.63, 10.015, 14.93], [-0.253, 0.855, 19.9], [8.78, 2.505, 17.661], [0.348, 4.476, 16.062], [3.739, 4.34, 21.487], [9.9, 4.338, 17.826], [9.911, 7.915, 17.861], [5.028, 2.594, 21.862], [6.309, 0.87, 16.28], [-0.256, 4.342, 19.911], [8.988, 7.845, 21.483], [4.586, 4.225, 17.678], [7.192, 2.774, 16.281], [2.588, 2.588, 21.916], [6.139, 9.57, 18.215], [0.821, 2.67, 18.175], [-0.22, 9.597, 21.845], [6.766, 7.006, 12.864], [1.156, 9.593, 20.378], [-0.254, 7.841, 19.9], [2.272, 0.845, 20.091], [2.589, 9.59, 21.903], [5.657, 3.983, 16.044], [9.889, 0.882, 17.954], [2.025, 6.083, 16.47], [3.703, 6.141, 17.776], [7.838, 6.1, 21.915], [8.991, 0.846, 21.485], [4.999, 0.852, 19.903], [1.152, 2.592, 20.39], [0.852, 5.956, 18.219], [5.027, 9.593, 21.849], [1.921, 6.203, 14.489], [6.404, 6.095, 20.387], [2.029, 9.622, 16.602], [7.519, 4.345, 20.108], [0.975, 2.307, 14.406], [2.589, 6.095, 21.913], [2.541, 7.956, 13.95], [6.406, 9.597, 20.386], [0.605, 0.761, 16.424], [8.205, 7.499, 16.61], [7.306, 9.528, 16.312], [0.69, 7.851, 16.429], [3.737, 7.84, 21.477], [1.152, 6.089, 20.39], [7.841, 9.596, 21.914], [2.025, 2.485, 16.435], [-0.222, 6.097, 21.861], [6.404, 2.596, 20.392], [6.253, 6.164, 18.082], [1.542, 9.636, 14.545], [8.874, 6.105, 18.488], [3.22, 0.843, 16.216], [3.59, 9.606, 17.993], [3.179, 7.952, 16.067], [0.81, 9.599, 18.312], [2.954, 4.238, 16.304], [7.84, 2.595, 21.921], [5.028, 6.094, 21.854], [-0.22, 2.592, 21.864], [2.268, 4.341, 20.105], [9.16, 4.695, 12.417], [5.798, 7.154, 14.492], [10.05, 3.8, 14.17], [8.394, 6.409, 12.581], [-0.183, 0.537, 14.459], [8.117, 4.758, 16.612], [5.814, 8.22, 15.992], [8.803, 9.727, 17.74]]}, "run_times": ["melt and quench of 2 cells with the learned potential PET-MAD, 64 runs (152 atoms): 3,425 to 6,943 s each on 4 vCPUs (AMD EPYC, Intel Xeon).", "r²SCAN relaxation, 128 runs (152 atoms): 103 to 882 s each on 16 vCPUs (AMD EPYC, Intel Xeon).", "HSE06 single point, 4 runs (152 atoms): 341 to 690 s each on 16 vCPUs (AMD EPYC, Intel Xeon)."]}